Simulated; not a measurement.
{"material": "amorphous Hf₇₉La₂₁ oxynitride with 7% N", "nominal_atomic_percent": {"Hf": 27.91, "La": 7.42, "N": 4.53, "O": 60.15}, "how_its_cells_were_made": "The learned potential PET-MAD-S 1.6 cooled 6 melts of about 100 atoms (starting temperature 4400 to 4500 K) at 97 to 99 K/ps, with its pressure corrected to DFT's, to 45% of their starting temperature, and then to 300 K in a few ps. VASP, in r²SCAN+rVV10 without spin, then relaxed each glass's atoms and volume at 0 K. Springs kept the hot anions from pairing. So fast a quench leaves more disorder than a real glass has, and the composition may really crystallise or unmix.", "cell": "Number 4 of 6. One cell's values scatter about the glass's.", "atoms_in_the_cell": {"Hf": 28, "La": 8, "N": 4, "O": 62}, "structure": {"method": "A learned potential's quench, last relaxed in r²SCAN+rVV10 by our DFT code.", "cubic_cell_side_angstrom": 11.24, "positions_angstrom": {"Hf": [[10.82, 6.29, 4.75], [8.49, 8.99, 6.69], [4.26, 7.36, 11.08], [1.41, 2.05, 10.14], [8.13, 3.6, 3.54], [6.23, 10.09, 9.76], [4.68, 1.7, 10.07], [6.94, 10.97, 4.02], [0.4, 7.07, 11.08], [9.73, 5.61, 1.71], [7.13, 1.15, 0.49], [0.59, 4.49, 7.88], [4.84, 5.74, 3.21], [9.27, 2.93, 9.24], [4.09, 9.54, 3.04], [10.92, 9.15, 2.92], [7.39, 8.86, 1.22], [5.48, 3.35, 5.26], [2.57, 1.73, 6.78], [2.31, 4.52, 0.73], [1.58, 0.39, 3.5], [8.2, 7.36, 3.75], [11.13, 7.64, 8.05], [5.64, 8.17, 5.43], [2.23, 3.72, 4.22], [0.95, 9.95, 5.91], [4.27, 4.49, 8.54], [3.44, 9.41, 7.98]], "La": [[10.18, 1.76, 5.85], [7.92, 5.49, 7.09], [9.79, 10.6, 9.53], [6.86, 4.96, 0.08], [2.06, 10.18, 0.28], [2.53, 6.69, 5.83], [10.47, 2.0, 1.55], [6.85, 0.93, 7.2]], "N": [[8.63, 3.9, 1.5], [0.22, 6.1, 6.67], [6.1, 9.62, 2.46], [9.13, 5.29, 3.94]], "O": [[6.07, 1.38, 4.92], [0.25, 8.73, 9.85], [5.18, 10.06, 4.86], [3.95, 4.88, 4.86], [5.57, 4.52, 7.01], [0.25, 0.55, 10.57], [2.94, 0.73, 10.15], [3.6, 2.35, 5.15], [0.39, 11.02, 2.0], [5.06, 6.1, 1.26], [2.45, 9.98, 4.46], [0.71, 8.47, 1.32], [9.26, 7.45, 5.51], [2.66, 5.13, 7.76], [8.92, 1.66, 10.9], [6.88, 7.71, 6.94], [10.99, 10.63, 4.36], [1.15, 0.84, 5.6], [6.15, 8.34, 10.82], [4.12, 7.56, 3.98], [7.55, 3.4, 5.64], [10.5, 9.69, 7.16], [0.55, 8.2, 4.68], [8.26, 11.11, 5.69], [0.39, 6.07, 9.26], [3.13, 11.16, 2.27], [3.31, 3.5, 10.3], [2.45, 6.36, 11.1], [9.23, 1.29, 8.08], [7.82, 4.29, 9.23], [7.74, 10.07, 8.34], [11.06, 3.46, 9.84], [10.23, 7.23, 2.93], [1.28, 3.43, 5.99], [5.35, 0.05, 11.19], [6.04, 4.04, 3.43], [9.6, 2.27, 3.75], [0.43, 5.28, 1.17], [9.7, 6.73, 0.07], [3.61, 8.58, 1.33], [5.03, 5.83, 9.78], [7.89, 10.38, 11.13], [1.42, 2.48, 8.19], [4.35, 2.32, 8.07], [5.09, 10.54, 8.16], [9.93, 3.8, 7.43], [1.19, 2.32, 3.27], [6.44, 6.53, 4.39], [8.91, 9.28, 2.58], [6.62, 1.11, 9.47], [7.73, 6.86, 1.8], [9.18, 7.59, 8.12], [3.26, 4.45, 2.42], [7.51, 0.96, 2.42], [2.41, 10.98, 7.3], [7.46, 8.99, 4.8], [5.87, 2.74, 0.16], [1.36, 2.77, 0.74], [1.28, 5.46, 4.09], [4.22, 8.01, 6.84], [3.51, 8.85, 9.85], [1.68, 8.49, 7.26]]}}, "density": {"method": "The volume that VASP's r²SCAN+rVV10 gave after the learned potential's quench.", "known_error": "It was 4% from the measured density (root mean square) in 45 oxide glasses and dense films.", "g_per_cm3": 8.37}, "thermal_conductivity": {"method": "Calculated by the harmonic theory of Allen and Feldman, in r²SCAN+rVV10 without spin, by our plane-wave PAW DFT code. That relaxed the cell's atoms again at its volume, to 0.003 eV/Å, and found its force constants by perturbation theory, at 500 eV and Γ. They were interpolated to 4×4×4 wavevectors, with the long-ranged forces of the Born charges. A mode's diffusivity sums its couplings to the others by the heat flux, and we gave that sum's delta function a Gaussian's standard deviation of 1 meV, which is four spacings of the lower half of the modes. The modes have Bose–Einstein statistics, and the structure is frozen at every temperature. Anharmonicity, the long free paths of sound waves, any electrons' heat and a film's interfaces are left out.", "known_error": "It usually reads low, and it failed its check on films. For about 55 bulk oxide glasses at room temperature, it gave a median 0.8 of the measured value, and 0.65 to 1.1 for eight in ten. About a quarter of those were measured as diffusivities, which we multiplied by our own heat capacities. For 19 oxide and nitride films the median was 0.8 too, but that range was 0.5 to 1.6, and it predicted the changes between one laboratory's films no better than assuming none. In–Zn and In–Ga–Zn oxides read 0.45 to 0.75, and no oxide of Hf or Zr could be checked. Other temperatures are nearly unchecked, and the cold values can be much lower still, as Si₃N₄'s was at 100 K.", "at_300_k_w_per_m_k": 0.734, "along_x_y_and_z_at_300_k_w_per_m_k": [0.768, 0.694, 0.741], "by_temperature_w_per_m_k": {"100 K": 0.388, "150 K": 0.519, "200 K": 0.616, "250 K": 0.685, "300 K": 0.734, "400 K": 0.795, "500 K": 0.828, "600 K": 0.848}}, "dielectric_response": {"method": "Perturbation theory in r²SCAN+rVV10 by our DFT code, on a shifted 2×2×2 mesh, with the ions' part from the harmonic modes at Γ. One soft mode can dominate that part in a cell.", "known_error": "These weren't themselves checked against measurements. In 356 oxide cells both constants were a median 2% above those of a method in VASP, whose static constant erred by about 25% against measured oxides. That one was 1.6 to 1.8 times too high for five of nine films with much La or Zr, and only 0.4 to 0.6 of the four highest measured constants, those of Nb₂O₅, SrTa₂O₆, LaLuO₃ and a bismuth borate.", "electronic_dielectric_constant": 4.31, "static_dielectric_constant": 20.9, "mean_born_charges_e": {"Hf": 4.74, "La": 4.28, "N": -3.05, "O": -2.5}}, "run_times": ["r²SCAN+rVV10 relaxation, perturbation theory with a field and Allen–Feldman sums in our DFT code (102 atoms): 905 s on 16 vCPUs (AMD EPYC)."]}